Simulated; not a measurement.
{"formula": "Ba2ScWO6", "space_group": "R-3m", "property": "altermagnetism and spin splitting", "method": {"name": "r²SCAN+U (U = 3 eV on W)", "program": "dft", "known_error": "Its classing of a given order agreed with a second analysis for all 137 antiferromagnets in our tests, so it is as sure as the calculated order and structure."}, "notes": ["These values belong to the calculated collinear order, which may well not be the real one, and another order would have others.", "The values leave out spin–orbit coupling.", "The remaining notes are on the crystal's structure and ground state.", "The gap in r²SCAN+U may be too narrow, but a U on Mo or W can also open a gap in a crystal that is really a metal.", "The magnetic orders were compared without spin–orbit coupling, which is strong on W, and can change which is lowest.", "r²SCAN+U can choose the wrong magnetic order, or give one to a crystal that really has none.", "A U can give moments to a compound with one d electron that really has none, as it does the metal SrVO₃, and VO₂, whose ions really pair.", "With a U, an order of the d orbitals can distort a crystal far more than it really does."], "caution": "The crystal's structure or ground state is in some doubt; see the notes after the results.", "values": {"is_altermagnet": false, "largest_spin_moment_within_a_sphere_μB": 0.43}, "structure": {"cell": {"a": 5.835, "c": 14.033}, "sites": [["Ba", "6c", 0, 0, 0.2511], ["Sc", "3a", 0, 0, 0], ["W", "3b", 0, 0, 0.5], ["O", "18h", 0.1625, 0.8375, 0.5793]], "relaxed_in": "r²SCAN+U (U = 3 eV on W)", "starting_structure": "a calculated one, made by putting other elements into a structure from the Materials Project or the Crystallography Open Database and relaxing it with the learned potential PET-OMat"}, "ground_state": {"method": "r²SCAN+U", "program": "dft", "energy_above_hull_meV_per_atom": 14, "magnetic_order": "antiferromagnetic"}, "notes_on_the_results": {"notes": ["In the calculated order, spins are opposed in 1/3 of the W–W pairs at 5.76 Å and in 2/3 at 5.84 Å. The real crystal's pattern can be another.", "It isn't an altermagnet, since a translation takes one spin's atoms to the other's, which makes the two spins' bands the same at every k-point. None of the orders that were searched is one.", "The remaining notes are on the crystal's structure and ground state.", "The crystal's relaxation began in space group I4/mmm with 10 atoms in the primitive cell, and didn't keep that symmetry.", "The lowest calculated mixture of competing phases rests on the fitted energy of W, with which that metal's compounds are usually off by 0.1 eV for each of its atoms, and seldom by over 0.3. Alloys and other metal-rich compounds of W are left out in r²SCAN+U, and one of them might lower the mixture."]}}